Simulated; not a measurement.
{"formula": "KFeTiS3", "space_group": "Cmcm", "property": "Bader charges", "method": {"name": "r²SCAN, with Bader's analysis of the density", "program": "our DFT code", "known_error": "In our tests on over 100 crystals, our DFT code's and VASP's mean charges of an element differed by 0.01 e in the median, and by about 0.3 e at most, in perchlorates, where our DFT code's match a calculation with all the electrons."}, "notes": ["A Bader charge is not an oxidation state: in a salt it's usually smaller, and in an alloy it also counts how the atoms share the space.", "Our own script averages the atoms' charges, and gives any maximum of the density on a bond between two like atoms of a non-metal or metalloid to those atoms.", "The remaining notes are on the crystal's structure and ground state.", "r²SCAN's large moments can open a gap in a chalcogenide or pnictide of Fe, Co or Ni that is really a metal, as FeSe is, though a real gap may also be over twice as wide.", "r²SCAN can choose the wrong magnetic order, or give one to a crystal that really has none.", "r²SCAN puts the magnetic metals Cr, Fe and Co too low in energy beside many of their compounds, so this crystal's energy above the hull may be too high."], "values": {"mean_charges_e": {"K": 0.83, "Fe": 0.92, "Ti": 1.69, "S": -1.15}, "mean_basin_volumes_Å3": {"K": 20.3, "Fe": 11.3, "Ti": 9.7, "S": 27.2}}, "structure": {"cell": {"a": 3.615, "b": 14.346, "c": 9.49}, "sites": [["K", "4c", 0, 0.2533, 0.25], ["Fe", "4c", 0, 0.5284, 0.25], ["Ti", "4a", 0, 0, 0], ["S", "4c", 0, 0.9335, 0.25], ["S", "8f", 0, 0.3847, 0.5532]], "relaxed_in": "r²SCAN", "starting_structure": "a calculated one from the Alexandria database"}, "ground_state": {"method": "r²SCAN", "program": "our DFT code", "energy_above_hull_meV_per_atom": 3, "magnetic_order": "antiferromagnetic"}, "run_times": {"this_property": ["Our DFT code, r²SCAN single point with Bader charges (24 atoms, 90 k-points, spin-polarised): 54 s on 16 vCPUs (Intel Xeon)."]}}